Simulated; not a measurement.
{"formula": "TlAcGeS4", "space_group": "P2_1/m", "property": "refractive index and optical absorption", "method": {"name": "r²SCAN+rVV10 by independent particles, moved to HSE06's gap, without excitons, local fields, phonons or spin–orbit coupling", "program": "dft", "known_error": "In our tests on 54 crystals with direct gaps over 1.2 eV, it missed the refractive index measured below the gap by 3% on average, while Abbe numbers were about a quarter too high, and absorption near the edge was often only half the measured."}, "notes": ["If p, d or f levels of Tl form a band edge, spin–orbit coupling mixes them, which can brighten a weak or forbidden transition, though not one that parity forbids, and can shrink the spread between polarisations.", "The onsets share the error of HSE06's gap. In our tests on 150 semiconductors to which it gave 1 to 4 eV, HSE06 missed the measured gap by 0.3 eV on average, and was up to about 1 eV too narrow in ionic ones.", "Coordinates of k are in the reciprocal axes of the conventional cell.", "The remaining notes are on the crystal's structure and ground state.", "The gap in r²SCAN+rVV10 is typically 20 to 30% too narrow, by our tests."], "caution": "Some of these results are doubtful; see the notes after them.", "values": {"refractive_index_at_long_wavelengths": 2.4, "electronic_permittivity": 5.76, "refractive_index_at_589_nm": 2.52, "refractive_index_at_589_nm_by_polarisation": {"at 39° from a": 2.49, "along b": 2.5, "at 22° from c": 2.57}, "birefringence_at_long_wavelengths": 0.07, "birefringence_at_589_nm": 0.082, "abbe_number": 16, "onset_of_direct_absorption_at_1_per_μm_eV": 3.44, "onset_above_band_gap_eV": 0.49, "onset_of_direct_absorption_at_10_per_μm_eV": 3.97, "direct_absorption_at_589_nm_per_μm": 0, "efficiency_of_an_ideal_solar_cell_0.5_μm_thick_by_direct_absorption_percent": 1.5}, "structure": {"cell": {"a": 6.828, "b": 6.67, "c": 8.609, "beta": 107.24}, "sites": [["Tl", "2e", 0.2291, 0.25, 0.4321], ["Ac", "2e", 0.2598, 0.25, 0.942], ["Ge", "2e", 0.7079, 0.25, 0.8], ["S", "2e", 0.8868, 0.25, 0.0649], ["S", "2e", 0.9036, 0.25, 0.6403], ["S", "4f", 0.5032, 0.0083, 0.2383]], "relaxed_in": "r²SCAN+rVV10", "starting_structure": "a calculated one from the Alexandria database"}, "ground_state": {"method": "r²SCAN+rVV10", "program": "dft", "energy_above_hull_meV_per_atom": 0, "magnetic_order": "none"}, "notes_on_the_results": {"notes": ["Every transition is moved up by 0.58 eV, which makes the least direct gap 3.04 eV, as in HSE06. The band gap in HSE06 is 2.95 eV, and without phonons nothing is absorbed between the two.", "The transition across r²SCAN+rVV10's least direct gap, at the zone-boundary point k = (0.5, 0, −0.5), is forbidden or nearly so: its Kane energy 2|p|²/m is under 0.01 eV. The first transition at that point whose mean Kane energy is 1 eV or more lies 1.31 eV higher.", "Direct absorption that is under 1 per μm, but can still matter in a thick piece, begins at the least direct gap of 3.04 eV.", "Some polarisation reaches 1 per μm at 3.41 eV, and at 3.65 eV all of them do, a spread of 0.24 eV. The first polarisation lies at 35° from c and the last at 13° from a, 85° apart.", "Up to 10 eV, the mean ε₂, smoothed by 0.1 eV, has a peak of 11 at 6.4 eV.", "Sunlight (AM1.5G) offers 2.1 mA/cm² above the band gap of 2.95 eV, of which a film 500 nm thick on a mirror, with no reflection at its front, absorbs 0.6 by direct transitions. With only the radiative loss of a perfect absorber with that gap, a film's efficiency would be 1.5%.", "Spin–orbit coupling, which is left out, narrows the least direct gap by 0.07 eV, and may move the onsets by as much."]}, "run_times": {"this_property": ["HSE06 single point with band energies (14 atoms, 24 k-points, bands at 6 k-points): 35 s on 32 vCPUs (Intel Xeon).", "r²SCAN+rVV10 single point with independent-particle optics, 2 runs (14 atoms, 48 k-points): 81 s (1 k-point for the optics, 50 empty bands) and 18 min (92 empty bands, k·p interpolation between the k-points) on 4 vCPUs (Intel Xeon).", "Together these used 98 vCPU-minutes."]}}